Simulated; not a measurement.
{"formula": "Hf3SnO8", "space_group": "P2", "property": "orbital make-up of the electronic states", "method": {"name": "r²SCAN, with Löwdin's projections of the states", "program": "our DFT code", "known_error": "In our tests on 61 crystals, our DFT code and VASP agreed within 0.05 eV on a centre and 1 point on a share nine times in ten, but another choice of orbitals often changes a share by 10 to 60% of itself, and typically moves a centre by 0.1 eV, or by 0.3 for an early metal's d and 0.7 for a metal's p."}, "notes": ["Our DFT code projects the states on free atoms' orbitals, made orthogonal by Löwdin's method, and our own script averages over energy, so counts and shares are approximate.", "A shell's centre is the mean energy of the middle 80% of its filled states, over all its element's atoms, and its marks are the means around their 10% and 90% points. Its count includes its share of the bonds, so a formally empty shell has one too.", "What a shell has below the lowest energy that is counted, as in the 2s bands of N, O and F, is left out, so its count can be short.", "Energies are from the valence-band top, and states are counted down to −12 eV, or −17 for Sn 5s. A shell may have gaps between its marks, so its centre is a mean and needn't be a level. Weight in a distant band can pull a mark far out, and the centre too.", "The shares of the highest filled and the lowest empty state are means over any states that are degenerate with them. Those within 0.3 eV can differ, since a flatter band nearby can outweigh that state.", "The rest of the states lies in shells that aren't named, such as most elements' outer s, or in no orbital, as between the atoms. Most metals' empty p shells aren't projected on, so their neighbours' counts and shares take in part of that weight.", "These states are calculated without spin–orbit coupling, which would split Hf 5d and Sn 5p.", "The remaining notes are on the crystal's structure and ground state.", "The gap in r²SCAN is typically 20 to 30% too narrow, by our tests."], "values": {"filled_shells": {"Hf 5d": {"electrons_per_atom": 1.6, "centre_eV": -2.97, "lower_mark_eV": -4.5, "upper_mark_eV": -1.1}, "Sn 5s": {"electrons_per_atom": 0.6, "centre_eV": -6.09, "lower_mark_eV": -6.4, "upper_mark_eV": -4.1}, "Sn 5p": {"electrons_per_atom": 0.9, "centre_eV": -3.7, "lower_mark_eV": -4.5, "upper_mark_eV": -1.8}, "O 2p": {"electrons_per_atom": 5.0, "centre_eV": -1.99, "lower_mark_eV": -4.2, "upper_mark_eV": -0.4}}, "shares_within_0.3_eV_of_the_valence_band_top_percent": {"O 2p": 96, "Hf 5d": 2, "the rest": 2}, "shares_within_0.3_eV_of_the_conduction_band_bottom_percent": {"Hf 5d": 47, "Sn 5s": 31, "O 2p": 13, "the rest": 8}, "shares_of_the_highest_filled_state_percent": {"O 2p": 98, "the rest": 1}, "shares_of_the_lowest_empty_state_percent": {"Hf 5d": 52, "Sn 5s": 31, "O 2p": 12, "the rest": 6}}, "structure": {"cell": {"a": 4.882, "b": 5.728, "c": 5.217, "beta": 90.5}, "sites": [["Hf", "1a", 0, 0, 0], ["Hf", "1b", 0, 0.6424, 0.5], ["Hf", "1c", 0.5, 0.4999, 0], ["Sn", "1d", 0.5, 0.1474, 0.5], ["O", "2e", 0.2209, 0.7114, 0.83], ["O", "2e", 0.231, 0.9238, 0.329], ["O", "2e", 0.2729, 0.4225, 0.3251], ["O", "2e", 0.2751, 0.2105, 0.8249]], "relaxed_in": "r²SCAN", "starting_structure": "a calculated one from the Materials Project"}, "ground_state": {"method": "r²SCAN", "program": "our DFT code", "energy_above_hull_meV_per_atom": 34, "magnetic_order": "none"}, "run_times": {"this_property": ["Our DFT code, r²SCAN single point with density of states (12 atoms, 5×5×5 k-mesh, 1,320-point k-mesh for the density of states): 86 s on 16 vCPUs (AMD EPYC)."]}}